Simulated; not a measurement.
{"formula": "Hg2GeSe4", "space_group": "I-4", "property": "large polarons", "method": {"name": "r²SCAN+rVV10, by Fröhlich's model and Feynman's solution of it, from the band masses, the Born charges and the vibrations at Γ, with the response to a field in r²SCAN", "program": "dft", "known_error": "In our tests on six simple semiconductors and halides, the electrons' coupling lay within 20% of the value that follows from measurements in five (listed by Devreese, arXiv:cond-mat/0004497) and was half of it in CuCl (whose measured phonon we took from memory), and holes, edges of d or f bands and compounds of Pb, Bi or Po weren't tested."}, "notes": ["Spin–orbit coupling is left out. Where an edge is made of the levels of Hg or Se, other than s levels, it can change that carrier's mass severalfold, and the other values change with the mass.", "Masses are in electron masses, at the polar phonons' energy from each band edge, and α is the Fröhlich coupling. The model leaves out short-range forces, which can trap a carrier whatever its α.", "The remaining notes are on the crystal's structure and ground state.", "Without spin–orbit coupling, a narrow gap in r²SCAN+rVV10 of a compound of Sb, Te, Hg or Tl can be too wide as well as too narrow.", "With spin–orbit coupling a gap in r²SCAN+rVV10 is usually too narrow, so it needn't be nearer the real one than the gap without."], "caution": "Some of these results are doubtful; see the notes after them.", "values": {"electron_frohlich_coupling": 0.448, "electron_polaron_binding_meV": 6.9, "electron_polaron_mass_m_e": 0.099, "hole_frohlich_coupling": 1.07, "hole_polaron_binding_meV": 17, "hole_polaron_mass_m_e": 0.72, "mean_longitudinal_polar_phonon_meV": 15}, "structure": {"cell": {"a": 5.723, "c": 11.285}, "sites": [["Hg", "2a", 0, 0, 0], ["Hg", "2c", 0, 0.5, 0.25], ["Ge", "2b", 0, 0, 0.5], ["Se", "8g", 0.1909, 0.2611, 0.632]], "relaxed_in": "r²SCAN+rVV10", "starting_structure": "a measured one from the Crystallography Open Database"}, "ground_state": {"method": "r²SCAN+rVV10", "program": "dft", "energy_above_hull_meV_per_atom": 0, "magnetic_order": "none"}, "notes_on_the_results": {"notes": ["ε∞ is 9.42 and ε₀ is 17.2, and 1/ε∞ − 1/ε₀, as a mean over directions, is 0.0478. The longitudinal polar modes that screen most lie between 7 and 33 meV. One mean stands for them only roughly.", "Electrons, at Γ: the conductivity mass is 0.091, and α uses ⟨√m⟩² = 0.090. Summed over the polar modes, α is 0.45, and with a mean phonon of 15 meV the length √(ħ/2mω) is 52.6 Å. The polaron is bound by 6.9 meV, and its mass is 0.099.", "Holes, at Γ: the conductivity mass is 0.54, and α uses ⟨√m⟩² = 0.53, over 2 bands. Summed over the polar modes, α is 1.07, and with a mean phonon of 15 meV the length √(ħ/2mω) is 21.5 Å. The polaron is bound by 16.8 meV, and its mass is 0.72. With the band's anisotropy, the coupling adds to the polaron's mass, to first order, as α = 1.57 would in a round band. By direction and band, the masses run from about 0.079 to 5.9 or more, so one mass stands for them only roughly. The band is no ellipsoid, and by a rough estimate its warping could change the polaron's mass by a tenth to a fifth.", "Each band within 0.12 eV of an edge is calculated out to 0.4 Å⁻¹ from it, and interpolated smoothly between the calculated directions. The conductivity mass is from the carriers' mean squared speed in those bands, by Boltzmann's weights. Their kT is set to two fifths of the phonons' energy, so that a parabolic band's current would be carried at that energy.", "For the coupling and the range of masses, a band is taken as a parabola in each direction, which understates α and the polaron's mass where it flattens further out. Where it doesn't reach the phonons' energy, the parabola is fitted where it comes nearest to that, and is rough. In the coupling, a split-off band counts by its Boltzmann factor at 300 K, or is left out if it's over 0.04 eV away and flat in some direction. A polaron's mass is the conductivity mass times the factor that Feynman's whole solution gives for the ellipsoid that best fits its band.", "With so narrow a calculated gap, ε∞ and a light band's mass can be far off, and the polarons' values with them.", "The remaining notes are on the crystal's structure and ground state.", "An estimate puts this formula's other structure higher. It rests on a stored DFT result in the DFT code's r²SCAN, shifted by a fit to the scale of the DFT code's r²SCAN+rVV10. Only the shift depends on a structure that a learned potential relaxed."]}, "run_times": {"this_property": ["r²SCAN+rVV10 finite-difference Γ-point phonons with their ground state (7 atoms, 200 k-points): 91 s on 16 vCPUs (AMD EPYC).", "r²SCAN DFPT permittivity and Born charges with their ground state (7 atoms, 200 k-points, further k-points of its own for the field's response): 47 s on 16 vCPUs (AMD EPYC).", "r²SCAN+rVV10 single point with band energies, 3 runs (7 atoms, 128 k-points): from 12 s (bands at 9 k-points) to 22 s (bands at 49 k-points) on 4 vCPUs (AMD EPYC), summing to 48 s.", "r²SCAN+rVV10 single point with band energies (7 atoms, 128 k-points, bands at 169 k-points): 70 s on 4 vCPUs (Intel Xeon).", "Together these used 45 vCPU-minutes."]}}